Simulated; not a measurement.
{"formula": "Sr3Ni2Cu2As4", "space_group": "P-3m1", "property": "plasma frequency and Fermi velocity", "method": {"name": "r²SCAN", "program": "The DFT code and BoltzTraP2 26.3.1", "known_error": "In our tests on 28 metals, its plasma frequencies missed the measured ones by 13% in the median and were mostly too high, most of all in the magnets Fe and FeSn, at 1.7 and 2.6 times the measured."}, "notes": ["BoltzTraP2 interpolated the bands from 288 irreducible k-points. The sums over the Fermi surface are at 300 K, without spin–orbit coupling. The plasma frequency is Drude's, unscreened. All electrons are taken to have one mean free path λ, which isn't calculated. Correlations that make electrons heavier are left out."], "caution": "Some of these results are doubtful; see the notes after them.", "values": {"plasma_frequency_eV": 2.89, "rms_fermi_velocity_1e5_m_per_s": 4.36, "resistivity_times_mean_free_path_1e-16_ohm_m2": 27.5, "lowest_plasma_frequency_eV": 0.2, "highest_plasma_frequency_eV": 3.54, "resistivity_times_mean_free_path_along_best_axis_1e-16_ohm_m2": 18.4, "resistivity_times_mean_free_path_along_worst_axis_1e-16_ohm_m2": null}, "structure": {"cell": {"a": 4.118, "c": 15.71}, "sites": [["Sr", "1a", 0, 0, 0], ["Sr", "2c", 0, 0, 0.282], ["Ni", "2d", "1/3", "2/3", 0.446], ["Cu", "2d", "1/3", "2/3", 0.8579], ["As", "2d", "1/3", "2/3", 0.1394], ["As", "2d", "1/3", "2/3", 0.5897]], "relaxed_in": "r²SCAN", "starting_structure": "a calculated one from the Alexandria database"}, "ground_state": {"method": "r²SCAN", "program": "dft", "energy_above_hull_meV_per_atom": 57, "magnetic_order": "none"}, "notes_on_the_results": {"notes": ["The plasma frequency is 3.54 eV in the ab plane and 0.20 along c, with a root mean square of 2.89. On their own k-mesh, these sums have 0.35 states per eV and atom at the Fermi level.", "The resistivity times λ is 18.4 × 10⁻¹⁶ Ω m² in the ab plane and 4800 along c, with a harmonic mean of 27.5. A product of over 999 isn't given as a value, since it is only rough, and the k-mesh's noise can make it far too low.", "A plasma frequency under 0.2 eV may be mostly the k-mesh's noise."]}, "run_times": {"this_property": ["r²SCAN single point with band energies (11 atoms, 225 k-points, bands at 42 k-points): 19 s on 4 vCPUs (AMD EPYC).", "r²SCAN single point with band energies, 4 runs (11 atoms, 225 k-points): from 16 s (bands at 288 k-points) to 55 s (bands at 320 k-points) on 16 vCPUs, summing to 2.3 min.", "BoltzTraP2, band interpolation and Boltzmann transport, 3 runs (11 atoms, 9 bands): from 4 s (42 irreducible k-points) to 4 s (288 irreducible k-points) on 4 vCPUs (Intel Xeon), summing to 12 s.", "Together these used 39 vCPU-minutes."]}}